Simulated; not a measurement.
{"formula": "KMnF3", "space_group": "Pnma", "property": "band gap", "method": {"name": "HSE06, without phonons or spin–orbit coupling", "program": "dft"}, "notes": ["Excitations within a partly filled d shell can absorb light far below this gap.", "Coordinates of k are in the reciprocal axes of the conventional cell.", "The remaining notes are on the crystal's structure and ground state.", "r²SCAN+U can choose the wrong magnetic order, or give one to a crystal that really has none."], "values": {"band_gap_eV": 5.24, "gap_type": "indirect", "valence_top_at": "zone-boundary point k = (0, 0.5, 0.5)", "conduction_bottom_at": "Γ", "least_direct_gap_eV": 5.33, "least_direct_gap_at": "Γ", "sizes_of_the_largest_moments_within_atomic_spheres_μB": {"Mn": 4.26}}, "measured": ["Measured: ordered moment 4.8 μB (for Mn, give or take 0.2, at 10 K, by neutron diffraction, on a powder).", "Measured: ordered moment 4.8 μB (for Mn, 10 K, neutron powder diffraction)."], "structure": {"cell": {"a": 5.906, "b": 8.368, "c": 5.929}, "sites": [["K", "4c", 0.0136, 0.25, 0.4979], ["Mn", "4a", 0, 0, 0], ["F", "4c", 0.4954, 0.25, 0.5436], ["F", "8d", 0.2277, 0.5224, 0.7277]], "relaxed_in": "r²SCAN+U (U = 1.7 eV on Mn)", "starting_structure": "a calculated one from the Materials Project"}, "ground_state": {"method": "r²SCAN+U", "program": "dft", "energy_above_hull_meV_per_atom": 0, "band_gap_eV": 4.19, "magnetic_order": "antiferromagnetic"}, "notes_on_the_results": {"on_the_method": {"known_error": "We have no test on such salts of divalent manganese, and in our tests on ten ionic halides without moments, to which it gave 4 to 6 eV, HSE06 was 1.1 to 2.6 eV narrower than the measured band gap."}}, "run_times": {"this_property": ["HSE06 single point with band energies (20 atoms, 24 k-points, bands at 5 k-points, spin-polarised): 40 s on 16 vCPUs (AMD EPYC)."]}}